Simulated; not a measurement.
{"formula": "Nd5Tl3", "space_group": "I4/mcm", "property": "relaxed structure and formation energy", "method": {"name": "r²SCAN", "program": "our DFT code", "known_error": "On compounds of trivalent lanthanides with 4f in the core in our tests, it missed measured volumes by 1.5% and five formation enthalpies by 0.1 eV per atom on average. Its competing phases and elements may have used any of our builds. Put on one zero, their energies agreed within 0.13 meV per atom in nine of ten, but about one magnetic run in fifty ended in another state."}, "notes": ["A learned potential took the relaxation's first steps, and DFT finished it. No distortion of lower symmetry was looked for, except any that an order of spins or orbitals brings, so the crystal may be unstable against one.", "The values with spin–orbit coupling rest on a further run, with no atom moved and the spins started along c. All the others leave it out. In our tests on six compounds, our DFT code and VASP differed by 0.01 eV per atom on average in the coupling's effect on the formation energy.", "The hull is built from a list of measured and predicted phases of these elements, in the same method. Most of those were relaxed by a learned potential and then loosely by DFT, which in a few left the potential's cell as it was.", "The states at the Fermi level are averaged over about 0.1 eV.", "A label such as Nd1 counts that element's sites, in the structure's order.", "The formation energy is relative to double hcp Nd and hcp Tl.", "Nd is calculated as trivalent, with its 4f electrons held in the core, so their moment and levels are left out. Its PAW file is pslibrary's, regenerated with an added f projector that was set by agreement with VASP.", "Holding 4f in the core leaves false steps in formation energy from one lanthanide to the next. The energy above the hull mostly cancels these steps. A frozen 4f shell overstates the lanthanides' contraction.", "Its values with spin–orbit coupling are our DFT code's without it, plus the changes that VASP finds in r²SCAN, since our DFT code can't add it with our PAW files that hold 4f electrons in the core."], "caution": "Some of these results are doubtful; see the notes after them.", "values": {"formation_energy_eV_per_atom": -0.458, "energy_above_hull_meV_per_atom": 0, "band_gap_eV": 0.0, "states_at_fermi_level_per_eV_per_atom": 0.65, "unenhanced_sommerfeld_coefficient_mJ_per_K2_per_mol_of_atoms": 1.52, "density_g_per_cm3": 8.89, "volume_Å3_per_atom": 31.14, "magnetic_order_without_4f_moments": "ferromagnetic", "kind_of_order_is_decided_in_this_method": false, "net_moment_without_4f_moments_μB_per_formula_unit": 0.51, "formation_energy_with_spin_orbit_eV_per_atom": -0.492, "band_gap_with_spin_orbit_eV": 0.0, "dimensions_of_bonding": 3, "is_polar": false, "nearest_neighbours_Å": {"Nd–Nd": 3.15, "Tl–Tl": 3.15, "Nd–Tl": 3.25}, "neighbours": {"Nd1": "10 Nd (2 at 3.15 and 8 at 4.04 Å) and 4 Tl at 3.25 Å", "Nd2": "6 Tl at 3.27 to 3.63 Å and 9 Nd at 3.50 to 4.15 Å", "Tl1": "2 Tl at 3.15 Å and 8 Nd at 3.33 Å", "Tl2": "10 Nd at 3.25 to 3.63 Å"}, "lowest_mixture_of_other_formulas": [{"formula": "Nd3Tl2", "space_group": "I4/mcm", "share_of_atoms": 0.938, "formation_energy_eV_per_atom": -0.484, "structure_is_by_analogy": true}, {"formula": "Nd", "share_of_atoms": 0.062}], "energy_above_that_mixture_meV_per_atom": -5}, "structure": {"cell": {"a": 12.576, "c": 6.301}, "sites": [["Nd", "4b", 0, 0.5, 0.25], ["Nd", "16k", 0.0861, 0.2171, 0], ["Tl", "4a", 0, 0, 0.25], ["Tl", "8h", 0.1599, 0.6599, 0]], "relaxed_in": "r²SCAN", "before_relaxation": {"source": "a calculated one from the Materials Project", "space_group": "I4/mcm", "cell": {"a": 12.603, "c": 6.358}, "sites": [["Nd", "4b", 0, 0.5, 0.25], ["Nd", "16k", 0.0861, 0.2174, 0], ["Tl", "4a", 0, 0, 0.25], ["Tl", "8h", 0.16, 0.66, 0]]}}, "notes_on_the_results": {"notes": ["Its only moments lie outside the 4f shells of Nd. The real crystal's order would be set by the 4f moments, which are left out.", "In a separate calculation of its elastic constants at 0 K, a strain lowered the structure's energy, so it came out mechanically unstable. These values are for it undistorted.", "Learned potentials relaxed some other structures of this formula and put them higher, and DFT didn't calculate them, so one may still be lower. The nearest is in space group P6_3/mcm, and is estimated to lie about 25 meV per atom higher.", "The relaxed crystal is itself among the listed phases, one from the Materials Project, and the Materials Project or the COD lists a sample in its space group.", "The magnetic order is undecided, since the lowest states are too close to rank with confidence. DFT often gives a metal weak moments, outside its 4f shells, that the real one lacks, so this one's may not be real. In the real crystal, ordered 4f spins can induce such weak moments, and set their order.", "Its states at the Fermi level have no value with spin–orbit coupling, since the ground state and the further runs with it and without it don't all have the same net moment, which may or may not be the coupling's doing."]}, "run_times": {"relaxation_and_ground_state": ["The learned potential PET-OMat, first guess at the structure, which DFT may not use (16 atoms): 9 s on 4 vCPUs (AMD EPYC).", "Our DFT code, r²SCAN single point, 3 runs (16 atoms): from 27 s (160 k-points, light settings) to 56 s (24 k-points, spin-polarised) on 4 vCPUs (AMD EPYC), summing to 2.0 min.", "Our DFT code, r²SCAN single point, 6 runs (spin-polarised): from 22 s (16 atoms, 160 k-points, light settings) to 5.9 min (32 atoms, 96 k-points, light settings) on 16 vCPUs (AMD EPYC), summing to 13 min.", "Our DFT code, r²SCAN relaxation, 2 runs (16 atoms, 81 k-points): 13 s (4 steps) and 48 s (spin-polarised, 5 steps) on 16 vCPUs (AMD EPYC).", "Our DFT code, r²SCAN single point, 2 runs (spin-polarised, light settings): 1.7 min (16 atoms, 160 k-points) and 2.9 min (32 atoms, 80 k-points) on 16 vCPUs (AMD EPYC).", "Our DFT code, r²SCAN single point with band energies (16 atoms, 180 k-points, bands at 82 k-points, spin-polarised): 76 s on 16 vCPUs (AMD EPYC)."]}}